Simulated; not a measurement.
{"formula": "C10H14", "space_group": "P2_1/c", "property": "band gap under pressure", "method": {"name": "r²SCAN+rVV10, from cells of slightly less and more volume with the shape and atoms relaxed, at 0 K", "program": "dft", "known_error": "In our tests of r²SCAN on nine mostly stiff crystals without moments, the gap's dE/d ln V was on average 1.0 eV from the measured one and its dE/dP 7 meV per GPa, though a soft crystal's error per GPa can be many times that."}, "notes": ["Its molecules, chains or layers are only weakly bound to one another, so the modulus, and any slope per GPa, is rough.", "The remaining notes are on the crystal's structure and ground state.", "In a crystal of molecules, the gap in r²SCAN+rVV10 was typically 35 to 45% narrower than by G₀W₀ in our tests."], "structure": {"cell": {"a": 8.532, "b": 5.988, "c": 8.374, "beta": 110.53}, "sites": [["C", "4e", -0.0049, 0.1985, 0.4138], ["C", "4e", 0.134, 0.5445, 0.1537], ["C", "4e", 0.127, 0.1542, 0.5644], ["C", "4e", 0.2742, 0.592, 0.3189], ["C", "4e", 0.3903, 0.7216, 0.8032], ["H", "4e", -0.0074, 0.1457, 0.8468], ["H", "4e", 0.221, 0.6399, 0.4156], ["H", "4e", 0.2258, 0.2768, 0.6141], ["H", "4e", 0.3462, 0.0609, 0.8642], ["H", "4e", 0.3212, 0.5653, 0.7659], ["H", "4e", 0.445, 0.7373, 0.2068], ["H", "4e", 0.4924, 0.6924, 0.9239]], "relaxed_in": "r²SCAN+rVV10", "starting_structure": "a measured one from the Crystallography Open Database"}, "values": {"gap_slope_with_pressure_meV_per_GPa": -238, "gap_slope_with_log_volume_eV": 2.02, "least_direct_gap_slope_with_log_volume_eV": 2.02, "hydrostatic_bulk_modulus_GPa": 8.5}, "ground_state": {"method": "r²SCAN+rVV10", "program": "dft", "energy_above_hull_meV_per_atom": 83, "band_gap_eV": 4.11, "magnetic_order": "none"}, "notes_on_the_results": {"notes": ["With 2% less and more volume (steps of 0.02 in ln V), and the shape and atoms relaxed, the pressure changes by +0.18 and −0.15 GPa, which is a bulk modulus of 8.5 GPa. Each 1% of volume changes a by 0.29%, b by 0.35% and c by 0.43%, and the angles too.", "The r²SCAN+rVV10 gap changes by −41 meV when squeezed and by +40 meV when stretched, so dE/d ln V is 2.02 eV and dE/dP is −237.8 meV per GPa.", "The gap stays direct, so the least direct gap has nearly the same slope.", "The remaining notes are on the crystal's structure and ground state.", "Its volume ends 11% smaller and its cell's c ends 7% shorter than in the measured structure from which it began. The calculation leaves out thermal and zero-point expansion."]}, "run_times": {"this_property": ["r²SCAN+rVV10 relaxation in a fixed cell, 9 runs (48 atoms, 96 k-points): from 15 s (2 steps) to 39 s (9 steps) on 16 vCPUs (Intel Xeon), summing to 3.9 min.", "r²SCAN+rVV10 single point with band energies, 3 runs (48 atoms, 24 k-points, bands at 36 k-points): 7 to 13 s each on 16 vCPUs (Intel Xeon), summing to 30 s.", "Together these used 70 vCPU-minutes."]}}